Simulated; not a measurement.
{"formula": "SrCoIrO6", "space_group": "P312", "property": "magnetic moments under pressure", "method": {"name": "r²SCAN+U (U = 2.3 eV on Co), from cells of slightly less and more volume with the shape and atoms relaxed, at 0 K", "program": "dft", "known_error": "In our tests of r²SCAN on three strongly magnetic metals, the net moment's fall with pressure was within 12% of the measured one in two of them, but three times too small in YFe₂, and in 29 crystals whose d ln m/d ln V was 1 or more, another meta-GGA found no magnetic order in half, and typically differed by a factor of two in the rest."}, "notes": ["The values leave out spin–orbit coupling.", "The remaining notes are on the crystal's structure and ground state.", "The magnetic orders were compared without spin–orbit coupling, which is strong on Ir, and can change which is lowest.", "r²SCAN+U can choose the wrong magnetic order, or give one to a crystal that really has none."], "caution": "Some of these results are doubtful; see the notes after them.", "structure": {"cell": {"a": 5.039, "c": 5.351}, "sites": [["Sr", "1a", 0, 0, 0], ["Co", "1d", "1/3", "2/3", 0.5], ["Ir", "1f", "2/3", "1/3", 0.5], ["O", "6l", 0.0029, 0.3814, 0.6954]], "relaxed_in": "r²SCAN+U (U = 2.3 eV on Co)", "starting_structure": "a calculated one from the Alexandria database"}, "values": {"log_moment_slope_with_log_volume": 0.67, "hydrostatic_bulk_modulus_GPa": 98.4}, "ground_state": {"method": "r²SCAN+U", "program": "dft", "energy_above_hull_meV_per_atom": 26, "magnetic_order": "antiferromagnetic"}, "notes_on_the_results": {"notes": ["With 2% less and more volume (steps of 0.02 in ln V), and the shape and atoms relaxed, in the same magnetic order, the pressure changes by +2.06 and −1.88 GPa, which is a bulk modulus of 98.4 GPa. Each 1% of volume changes a by 0.17% and c by 0.65%.", "The integral of the spin density's size, which is 0.25 μB per atom, changes by −1.31% when squeezed and by +1.38% when stretched, so d ln m/d ln V is 0.67.", "Its elastic constants didn't settle whether the structure is mechanically stable, and these results are for it with its symmetry kept.", "The remaining notes are on the crystal's structure and ground state.", "In its magnetic order, a distortion strains the crystal by up to 1.2% and shifts atoms by up to 0.03 Å, which is averaged out in the structure that is given.", "The crystal comes out as a metal with its U, which suits insulators: a U favours moments, and an order of charges or orbitals that would open a gap can be missed.", "Spin–orbit coupling takes the ground state's density of states at the Fermi level from 0.25 to 0.32 per eV per atom."]}, "run_times": {"this_property": ["r²SCAN+U relaxation in a fixed cell, 7 runs (18 atoms, 360 k-points, spin-polarised): from 60 s (2 steps) to 2.7 min (7 steps) on 16 vCPUs (AMD EPYC), summing to 14 min."]}}